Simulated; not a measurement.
{"formula": "Ta2Te", "space_group": "P4/nmm", "property": "Raman spectrum", "method": {"name": "harmonic modes at Γ, from force constants by displacements in r²SCAN+rVV10", "program": "The DFT code, with our own scripts for the modes and their symmetries", "known_error": "In our tests on 8 metals, half of 23 measured Raman lines were met within 2.1%, but three were 13 to 15% off."}, "notes": ["Only a few kinds of bond are examined in naming a mode's motion, so it may also stretch others.", "The lines' areas aren't calculated.", "The k-points can move a metal's low modes far: in our tests a denser mesh raised one by half in one metal, and made a large imaginary one real in another.", "The values leave out spin–orbit coupling."], "caution": "Some of these results are doubtful; see the notes after them.", "structure": {"origin_choice": 2, "cell": {"a": 3.447, "c": 10.876}, "sites": [["Ta", "2c", 0.25, 0.25, 0.0704], ["Ta", "2c", 0.25, 0.25, 0.7891], ["Te", "2c", 0.25, 0.25, 0.3513]], "relaxed_in": "r²SCAN+rVV10", "starting_structure": "a calculated one, made by putting other elements into a structure from the Materials Project or the Crystallography Open Database and relaxing it with the learned potential PET-OMat"}, "values": {"lines_allowed_by_symmetry": 6, "strongest_line_cm-1": null, "strongest_line_percent_of_area": null, "strongest_line_efficiency_1e-9_per_cm_per_sr": null, "total_efficiency_1e-9_per_cm_per_sr": null, "lines": [{"frequency_cm-1": 24, "symmetry": "Eg", "kinetic_energy_and_motion": "Ta 61%, Te 39%"}, {"frequency_cm-1": 98, "symmetry": "A1g", "kinetic_energy_and_motion": "Ta 53%, Te 47%"}, {"frequency_cm-1": 133, "symmetry": "Eg", "kinetic_energy_and_motion": "Te 56%, Ta 44%; stretches Ta–Te"}, {"frequency_cm-1": 149, "symmetry": "Eg", "kinetic_energy_and_motion": "Ta 96%"}, {"frequency_cm-1": 156, "symmetry": "A1g", "kinetic_energy_and_motion": "Ta 54%, Te 46%; stretches Ta–Te"}, {"frequency_cm-1": 184, "symmetry": "A1g", "kinetic_energy_and_motion": "Ta 92%"}], "optical_modes_by_where_symmetry_allows_them": {"Raman": "3A1g + 3Eg", "infrared": "2A2u + 2Eu"}}, "ground_state": {"method": "r²SCAN+rVV10", "program": "dft", "energy_above_hull_meV_per_atom": 2, "magnetic_order": "none"}, "notes_on_the_results": {"notes": ["In r²SCAN+rVV10 the crystal has no gap, so any laser would be in resonance.", "A separate calculation of its harmonic spectrum, by frozen waves, found no imaginary mode at its own wavevectors."]}, "run_times": {"this_property": ["r²SCAN+rVV10 finite-difference Γ-point phonons with their ground state (6 atoms, 726 k-points): 69 s on 16 vCPUs (AMD EPYC)."]}}